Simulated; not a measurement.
{"formula": "BaCuTaSe4", "space_group": "P2_1/m", "property": "relaxed structure and formation energy", "method": {"name": "r²SCAN+rVV10", "program": "dft"}, "notes": ["The values with spin–orbit coupling rest on a further run, with no atom moved. All the others leave it out.", "The hull is built from a list of measured and predicted phases of these elements, in the same method. Most of those were relaxed by a learned potential and then loosely by DFT, which in a few left the potential's cell as it was.", "In our tests the cohesive energies of 22 transition metals missed by 0.4 eV per atom on average, and a compound carries its elements' errors in proportion.", "A label such as Se1 counts that element's sites, in the structure's order.", "The formation energy is relative to bcc Ba, fcc Cu, bcc Ta and trigonal Se.", "Our list of phases has no other structure of this formula, so none was compared.", "r²SCAN+rVV10 puts Cu's and Ag's filled d levels too high, so such a compound's gap is typically 0.6 to 1.1 eV too narrow, and can close."], "structure": {"cell": {"a": 5.617, "b": 7.402, "c": 9.653, "beta": 106.68}, "sites": [["Ba", "2e", 0.1692, 0.25, 0.3516], ["Cu", "2e", 0.1388, 0.25, 0.7855], ["Ta", "2e", 0.6388, 0.25, 0.7871], ["Se", "2e", 0.7805, 0.25, 0.5696], ["Se", "2e", 0.9886, 0.25, 0.9936], ["Se", "4f", 0.3945, 0.5147, 0.7861]], "relaxed_in": "r²SCAN+rVV10", "before_relaxation": {"source": "a calculated one from the Alexandria database", "space_group": "P2_1/m", "cell": {"a": 5.681, "b": 7.518, "c": 9.955, "beta": 106.38}, "sites": [["Ba", "2e", 0.1651, 0.25, 0.3396], ["Cu", "2e", 0.1342, 0.25, 0.7788], ["Ta", "2e", 0.6341, 0.25, 0.7802], ["Se", "2e", 0.7762, 0.25, 0.5675], ["Se", "2e", 0.9806, 0.25, 0.9822], ["Se", "4f", 0.3933, 0.5138, 0.7837]]}}, "values": {"formation_energy_eV_per_atom": -1.134, "energy_above_hull_meV_per_atom": 77, "cohesive_energy_eV_per_atom": 4.78, "band_gap_eV": 1.25, "gap_is_direct": false, "least_direct_gap_eV": 1.38, "density_g_per_cm3": 6.03, "volume_Å3_per_atom": 27.46, "magnetic_order": "none", "formation_energy_with_spin_orbit_eV_per_atom": -1.133, "band_gap_with_spin_orbit_eV": 1.22, "least_direct_gap_with_spin_orbit_eV": 1.38, "dimensions_of_bonding": 3, "is_polar": false, "nearest_neighbours_Å": {"Ta–Se": 2.36, "Cu–Se": 2.39, "Ba–Se": 3.31}, "neighbours": {"Ba": "9 Se at 3.31 to 3.77 Å [2 more Se at 4.47 Å]", "Cu": "4 Se (1 at 2.39, 2 at 2.43 and 1 at 2.45 Å) and 2 Ta at 2.80 and 2.81 Å [CuSe₄ tetrahedron]", "Ta": "4 Se (1 at 2.36, 2 at 2.39 and 1 at 2.45 Å) and 2 Cu at 2.80 and 2.81 Å [TaSe₄ tetrahedron]", "Se1": "1 Cu at 2.45 Å, 1 Ta at 2.45 Å (Cu–Se–Ta 70°) and 4 Ba (1 at 3.44, 1 at 3.47 and 2 at 3.77 Å)", "Se2": "1 Ta at 2.36 Å, 1 Cu at 2.39 Å (Ta–Se–Cu 73°) and 1 Ba at 3.31 Å", "Se3": "1 Ta at 2.39 Å, 1 Cu at 2.43 Å (Ta–Se–Cu 71°) and 2 Ba at 3.52 and 3.56 Å"}, "lowest_mixture_of_other_formulas": [{"formula": "Ba3Ta2Se8", "space_group": "P2", "share_of_atoms": 0.619, "formation_energy_eV_per_atom": -1.608, "structure_is_by_analogy": true}, {"formula": "Cu3TaSe4", "space_group": "P-43m", "share_of_atoms": 0.381, "formation_energy_eV_per_atom": -0.567, "structure_is_from": "the Materials Project"}], "energy_above_that_mixture_meV_per_atom": 77}, "notes_on_the_results": {"notes": ["DFT reaches this structure both by itself and after a learned potential has taken the relaxation's first steps. No distortion of lower symmetry was looked for, except any that an order of spins or orbitals brings, so the crystal may be unstable against one.", "Through its 9 Se, Ba shares faces with 2 Ba, edges with 4 Ba, 2 Cu and 2 Ta, and corners with 2 Ba, 5 Cu and 5 Ta. Through its 4 Se, Cu shares edges with 2 Ba and 2 Ta, and corners with 5 Ba. Through its 4 Se, Ta shares edges with 2 Ba and 2 Cu, and corners with 5 Ba.", "No moments survive from a start with parallel spins.", "The band gap is indirect, from the zone-boundary point k = (0.5, 0, −0.5) to the zone-boundary point k = (0, 0, 0.5). The least direct gap lies at the zone-boundary point k = (0.5, 0, −0.5). Here k is in the reciprocal axes of the conventional cell."], "on_the_method": {"known_error": "On compounds with a large volume per atom in our tests, it missed measured formation enthalpies by 0.06 eV per atom and volumes by 1.7% on average. Its competing phases and elements may have used any of our builds. Put on one zero, their energies agreed within 0.13 meV per atom in nine of ten, but about one magnetic run in fifty ended in another state."}}, "run_times": {"relaxation_and_ground_state": ["The learned potential PET-MAD, first guess at the structure, which DFT may not use (14 atoms): 12 s on 4 vCPUs (AMD EPYC).", "r²SCAN+rVV10 single point, 3 runs (14 atoms): from 13 s (16 k-points) to 25 s (24 k-points, spin-polarised) on 4 vCPUs (AMD EPYC), summing to 62 s.", "r²SCAN+rVV10 single point (14 atoms, 108 k-points): 12 s on 16 vCPUs (AMD EPYC).", "r²SCAN+rVV10 relaxation, 2 runs (14 atoms, 7 steps): 13 s (16 k-points) and 14 s (24 k-points) on 16 vCPUs (AMD EPYC).", "r²SCAN+rVV10 single point with band energies, 2 runs (14 atoms, 24 k-points): 11 s (bands at 33 k-points) and 20 s (bands at 78 k-points) on 16 vCPUs.", "r²SCAN+rVV10 single point with band energies (14 atoms, 24 k-points, bands at 11 k-points): 18 s on 4 vCPUs (AMD EPYC).", "r²SCAN+rVV10+SOC single point with band energies (14 atoms, 16 k-points, bands at 14 k-points): 21 s on 16 vCPUs (AMD EPYC).", "Together these used 30 vCPU-minutes."]}}